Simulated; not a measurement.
{"formula": "Ge2OF4", "space_group": "Cc", "property": "band gap", "method": {"name": "HSE06, without phonons or spin–orbit coupling, but for the values that name the coupling", "program": "dft", "known_error": "In our tests on crystals other than halides to which it gave 4 to 6 eV, HSE06 missed 14 measured band gaps by 0.4 eV on average, nearly always too narrow, and 28 edges of absorption by as much, either way."}, "notes": ["Coordinates of k are in the reciprocal axes of the conventional cell."], "caution": "The crystal's structure or ground state is in some doubt; see the notes after the results.", "values": {"band_gap_eV": 5.15, "gap_type": "indirect", "valence_top_at": "zone-boundary point k = (0.5, 0.5, 0)", "conduction_bottom_at": "zone-boundary point k = (0, 1, 0)", "least_direct_gap_eV": 5.37, "least_direct_gap_at": "zone-boundary point k = (0, 1, 0)", "band_gap_with_spin_orbit_eV": 5.15}, "structure": {"cell": {"a": 5.458, "b": 18.703, "c": 5.25, "beta": 121.46}, "sites": [["Ge", "4a", 0, 0.0539, 0], ["Ge", "4a", 0.0361, 0.335, 0.6985], ["O", "4a", 0.249, 0.1264, 0.1844], ["F", "4a", 0.0463, 0.3283, 0.3803], ["F", "4a", 0.1176, 0.253, 0.8659], ["F", "4a", 0.2304, 0.0105, 0.8584], ["F", "4a", 0.3431, 0.3844, 0.9287]], "relaxed_in": "r²SCAN+rVV10", "starting_structure": "a calculated one from the Alexandria database"}, "ground_state": {"method": "r²SCAN+rVV10", "program": "dft", "energy_above_hull_meV_per_atom": 121, "band_gap_eV": 4.3, "magnetic_order": "none"}, "notes_on_the_results": {"notes": ["Spin–orbit coupling doesn't change the gap in r²SCAN on this structure, and so is taken not to change HSE06's.", "The remaining notes are on the crystal's structure and ground state.", "The crystal's relaxation moved far from the starting structure."]}, "run_times": {"this_property": ["HSE06 single point with band energies (14 atoms, 32 k-points, bands at 3 k-points): 25 s on 16 vCPUs (AMD EPYC).", "r²SCAN single point (14 atoms, 48 k-points): 12 s on 4 vCPUs (AMD EPYC).", "r²SCAN single point (14 atoms, 189 k-points): 11 s on 16 vCPUs (AMD EPYC).", "r²SCAN single point with band energies (14 atoms, 48 k-points, bands at 86 k-points): 13 s on 16 vCPUs (AMD EPYC).", "r²SCAN single point with band energies (14 atoms, 48 k-points, bands at 15 k-points): 17 s on 4 vCPUs (AMD EPYC).", "r²SCAN+SOC single point with band energies (14 atoms, 48 k-points, with a search for the band edges over many further k-points): 32 s on 16 vCPUs (AMD EPYC).", "Together these used 24 vCPU-minutes.", "Of these, the runs added for a study of the band edges with spin–orbit coupling (methods run: r²SCAN, r²SCAN+SOC) used 17 vCPU-minutes.", "A calculation may also rest on runs that weren't added for it."]}}